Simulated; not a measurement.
{"formula": "Mg2TiPt3", "space_group": "P4/mmm", "property": "Bader charges", "method": {"name": "r²SCAN, with Bader's analysis of the density", "program": "our DFT code", "known_error": "In our tests on over 100 crystals, our DFT code's and VASP's mean charges of an element differed by 0.01 e in the median, and by about 0.3 e at most, in perchlorates, where our DFT code's match a calculation with all the electrons."}, "notes": ["Sites are numbered by element in the order of the structure's list, and are given only where an element's atoms differ by 0.05 e or more.", "A Bader charge is not an oxidation state: in a salt it's usually smaller, and in an alloy it also counts how the atoms share the space.", "Our own script averages the atoms' charges, and gives any maximum of the density on a bond between two like atoms of a non-metal or metalloid to those atoms.", "Electrons between the atoms, as in an electride, count as an atom's unless the density has a maximum there.", "The values leave out spin–orbit coupling.", "The remaining notes are on the crystal's structure and ground state.", "r²SCAN can give a metal moments that are too large, or that the real one lacks, and can choose the wrong order."], "caution": "The crystal's structure or ground state is in some doubt; see the notes after the results.", "structure": {"cell": {"a": 2.931, "c": 10.815}, "sites": [["Mg", "2g", 0, 0, 0.3374], ["Ti", "1a", 0, 0, 0], ["Pt", "1d", 0.5, 0.5, 0.5], ["Pt", "2h", 0.5, 0.5, 0.1644]], "relaxed_in": "r²SCAN", "starting_structure": "a calculated one from the Alexandria database"}, "values": {"mean_charges_e": {"Mg": 1.61, "Ti": 1.51, "Pt": -1.58}, "charges_of_unlike_sites_e": {"Pt1": -1.72, "Pt2": -1.51}, "mean_basin_volumes_Å3": {"Mg": 5.2, "Ti": 9.4, "Pt": 24.4}}, "ground_state": {"method": "r²SCAN", "program": "our DFT code", "energy_above_hull_meV_per_atom": 9, "magnetic_order": "ferromagnetic", "kind_of_order_is_decided_in_this_method": false}, "notes_on_the_results": {"notes": ["The remaining notes are on the crystal's structure and ground state.", "The magnetic order is undecided, since the lowest states are too close to rank with confidence."]}, "run_times": {"this_property": ["Our DFT code, r²SCAN single point with Bader charges (6 atoms, 1,152 k-points, spin-polarised): 84 s on 4 vCPUs (AMD EPYC)."]}}